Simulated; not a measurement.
{"property": "adsorption energy", "adsorbate": "Hf(NEtMe)4", "adsorbate_name": "tetrakis(ethylmethylamido)hafnium", "adsorbate_formula": "C12H32HfN4", "surface": "TiN(111), with a full layer of NH in the places of the next N", "series": ["Adsorption of compounds of Hf on TiN(111), with a full layer of NH in the places of the next N, changing the ligands", "Adsorption of Hf(NEtMe)4 on NHx-ended nitrides, changing the nitride", "Adsorption of Hf(NEtMe)4 on TiN(111), changing how the surface is ended"], "definition": "The energy of the slab with one adsorbate, less those of the relaxed clean slab and the free adsorbate, so that a negative one means binding. It has no zero-point, thermal or spin–orbit term.", "method": "Plane-wave PAW DFT, with a dipole correction and Gaussian smearing of 0.2 eV, extrapolated to none. r²SCAN+rVV10 relaxed the slabs at a cutoff of 570 eV with a shifted 2×2 mesh, and their energies are single points with a shifted 3×3 mesh. rev-vdW-DF2 and vdW-DF2 each relaxed the lowest structure and its references again, with no search of its own (so a looser form may be lower in it) and with the slab scaled to its own lattice, at 510 eV (570 for vdW-DF2). The free adsorbate is in a box, at Γ with 0.01 eV of smearing, relaxed from a conformer that the learned potential OrbMol chose. The DFT code's cutoffs are the middle of a smooth edge, and its single points have its search for lower electronic states. The slab's runs have no spin.", "slab": "The slab was cut from the bulk crystal, with 7 atomic layers, of which 4 are Ti. The lowest 3 are held at the bulk's places. A held layer of O covers its back. Its pattern was then repeated in a wider cell. Its cell has 76 Ti, 76 N, 19 H and 19 O, and one adsorbate on one side, which is 0.68 per nm².", "search": "The learned potential PET-MAD with D3 and another learned potential proposed poses from 240 starts and 48 further moves. DFT took a few steps in 10 trials, and went on to relax 4. The search was for the whole molecule, and didn't look for its reactions, whose products may lie much lower. Starts were put in contact, so a barrier may lie between the gas and a structure here.", "known_errors": "This sort of face wasn't checked against measurements. On others r²SCAN+rVV10 mostly bound small adsorbates too strongly, with mean errors of 23% for atoms, radicals and CO on bare metals, 31% for other molecules there and 41% on bare conducting compounds. Against the RPA on its own structures, on Cu, Ru, Mo and TiN, r²SCAN+rVV10 bound molecules more strongly by 0.42 eV on average (44%, in 38 cases), and atoms and radicals by 0.45 eV (12%, in 17). rev-vdW-DF2 did so by 21% and 13%. In 70 random cases, two searches that were at least as thorough as this one differed by over 0.05 eV in five (by up to 1.2 eV, or about 50%), and in a sixth only one of them found a minimum with the molecule whole. So a lower structure is missed in a few per cent or more. In 25 cases, 1.3 to 2 times the area moved the energy by 0.02 eV on average (1%), and 0.19 at most. On ten metallic faces two more held layers moved CO's and O's energies by 0.06 eV on average (2%), and by 0.13 at most.", "notes": ["The full, ordered layer is an idealised ending."], "adsorption_energy_eV": {"r²SCAN+rVV10": -0.97, "rev-vdW-DF2": -0.82, "vdW-DF2": -0.87}, "agreement": "The 3 functionals agree on the sign. They span 0.15 eV, or 15% of r²SCAN+rVV10's value.", "log10_of_the_desorption_rate_per_s": {"about": "Only an estimate, which takes the binding energy for the barrier. Its prefactor of 1e16 per second is assumed, and could be off by two or three powers of ten. Each 0.1 eV of error in the energy is about another, and r²SCAN+rVV10 mostly binds too strongly, so the true rate is probably higher, and may lie outside the range. A reaction may come first.", "150 °C": {"r²SCAN+rVV10": 4, "range_over_the_functionals": [4, 6]}, "300 °C": {"r²SCAN+rVV10": 7, "range_over_the_functionals": [7, 9]}}, "in_r²SCAN+rVV10": {"geometry": {"about": "A bond here is a distance within 0.4 Å of the sum of two covalent radii, or 0.3 Å with H.", "binding": "No atom of it is within bonding distance of the surface, and it has no ordinary hydrogen bond.", "pair_that_comes_nearest_to_a_bond_ang": {"adsorbate H to surface H": 2.04}, "height_of_its_lowest_C_over_the_outermost_N_ang": 3.1, "its_most_changed_bonds_free_and_adsorbed_ang": {"Hf–N": [[2.05, 2.036], [2.047, 2.058], [2.038, 2.033], [2.032, 2.032]], "C–H": [[1.091, 1.101], [1.104, 1.097], [1.1, 1.095], [1.091, 1.094]]}, "largest_move_in_the_slab_but_for_H_ang": {"Ti": 0.02}, "shortest_distance_to_its_periodic_images_ang": 4.21}, "parts_of_the_energy_eV": {"straining_the_slab": 0.03, "straining_the_adsorbate": 0.09, "between_its_periodic_images_without_the_slab": -0.02, "joining_the_two_in_those_shapes": -1.07}, "rVV10's_term_within_the_whole_eV": -0.8, "bader_charges_e": {"net_on_the_adsorbate's_atoms": 0.0}, "dipole_of_the_free_adsorbate_debye": 0.35, "work_function_clean_and_covered_eV": [2.49, 2.52], "other_relaxed_structures": [{"binding": "No atom of it is within bonding distance of the surface, and it has no ordinary hydrogen bond.", "energy_from_the_same_zero_eV": -0.93}], "structure": {"about": "In Å, from the slab's nearest atom, with z along the outward normal.", "cell_ang": [[13.02, 0.0, 0.0], [-6.51, 11.276, 0.0], [0.0, 0.0, 34.0]], "adsorbate": ["Hf -0.19 -1.58 3.28", "C 2.01 1.49 5.06", "C 0.68 1.25 4.36", "N 0.73 0.24 3.32", "C 1.49 0.64 2.16", "H 2.37 0.57 5.52", "H 2.78 1.85 4.38", "H 1.90 2.24 5.85", "H 0.32 2.20 3.93", "H -0.06 0.94 5.10", "H 1.48 -0.15 1.39", "H 1.07 1.54 1.69", "H 2.55 0.84 2.38", "C -1.96 -1.03 7.01", "C -1.79 -2.10 5.94", "N -0.53 -2.05 5.23", "C 0.60 -2.47 6.03", "H -1.90 -0.03 6.56", "H -1.18 -1.09 7.77", "H -2.92 -1.12 7.50", "H -1.91 -3.09 6.41", "H -2.60 -2.00 5.21", "H 0.79 -1.81 6.89", "H 1.52 -2.49 5.43", "H 0.46 -3.49 6.43", "C -2.51 0.91 2.49", "C -3.05 -0.48 2.22", "N -2.07 -1.52 2.50", "C -2.63 -2.85 2.41", "H -1.61 1.11 1.90", "H -2.24 1.03 3.55", "H -3.26 1.66 2.25", "H -3.94 -0.66 2.85", "H -3.39 -0.55 1.18", "H -1.91 -3.61 2.75", "H -2.92 -3.12 1.38", "H -3.52 -2.96 3.05", "C 0.83 -5.35 3.25", "C 0.82 -4.35 2.10", "N 1.10 -2.98 2.50", "C 2.52 -2.74 2.64", "H 0.64 -6.37 2.89", "H 0.05 -5.10 3.98", "H 1.79 -5.35 3.77", "H -0.15 -4.39 1.59", "H 1.55 -4.66 1.34", "H 3.04 -2.83 1.67", "H 3.01 -3.44 3.34", "H 2.71 -1.73 3.02"], "nearest_atoms_of_the_slab": ["H 0.00 0.00 0.00", "H 0.76 -5.99 0.00", "H -2.16 -1.75 0.00", "H -5.11 -0.60 0.01", "H 3.22 -4.18 0.01", "H -2.64 1.21 -0.01", "H 2.87 -1.22 0.01", "H 2.52 1.79 0.01", "H 0.49 -2.90 0.01", "H -4.74 -3.58 0.02", "H -1.96 -4.79 0.01", "H -0.26 2.97 0.01", "N -2.30 -1.79 -1.01", "N -5.05 -0.60 -1.00", "N 0.08 -0.01 -1.01", "N 0.78 -5.95 -1.01", "N -2.65 1.18 -1.02", "N 3.18 -4.16 -1.01", "N 2.83 -1.20 -1.01", "N -4.71 -3.57 -1.00", "N 0.43 -2.97 -1.00", "N -1.96 -4.76 -1.01", "N 2.49 1.77 -1.01", "H 5.57 -2.38 0.01", "H -5.39 2.36 0.01", "N -0.25 2.96 -1.00", "H -2.99 4.14 0.01", "Ti 1.46 -4.36 -2.06"]}}, "as_the_other_functionals_relaxed_it": {"rev-vdW-DF2": {"lattice_longer_by_percent": 0.1, "distance_from_its_H_to_H_ang": 2.04}, "vdW-DF2": {"lattice_longer_by_percent": 2.5, "distance_from_its_H_to_H_ang": 2.1}}, "orbital_levels_from_the_vacuum_eV": {"about": "An empty level within 1.2 eV of the vacuum is left out.", "r²SCAN+rVV10": {"free_adsorbate": {"highest_filled": -4.68}}}, "runs_below": "They are those on the slab with its adsorbate, and any that ran out of memory. The references' had like inputs, and are left out with their warnings. The first steps were stopped after six on purpose, which the DFT code can call a failure.", "run_times": ["relaxations with a learned potential, and not DFT (239 atoms): 81 s on one shared H100.", "search for poses with the learned potential PET-MAD-S 1.6.0 and D3 (239 atoms): 3,052 s on 16 vCPUs (Intel Xeon).", "run in the DFT code that needed more memory, 8 runs: 149 to 373 s each on 8 vCPUs (AMD EPYC).", "r²SCAN+rVV10 first steps from several poses in the DFT code, 3 runs (239 atoms): 1,135 to 2,343 s each on 16 vCPUs (AMD EPYC).", "r²SCAN+rVV10 relaxation, 4 runs (239 atoms): 187 to 1,237 s each on 16 vCPUs (AMD EPYC).", "r²SCAN+rVV10 single point, 4 runs (239 atoms): 463 to 786 s each on 32 vCPUs (AMD EPYC).", "rev-vdW-DF2 relaxation (239 atoms): 1,101 s on 16 vCPUs (AMD EPYC).", "rev-vdW-DF2 single point (239 atoms): 158 s on 32 vCPUs (AMD EPYC).", "vdW-DF2 relaxation (239 atoms): 880 s on 16 vCPUs (AMD EPYC).", "vdW-DF2 single point (239 atoms): 177 s on 32 vCPUs (Intel Xeon)."]}